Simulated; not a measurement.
{"formula": "IrSbTe", "space_group": "P2_13", "property": "point defect", "of": {"defect": "Te vacancy"}, "method": {"name": "DD-RSH-CAM supercell at one k-point, with the atoms held where r²SCAN left them after a search in PBEsol, and corrected for its size", "program": "VASP 6.6.1, with our DFT code for the band gap and the permittivities, and pydefect 0.10.1 for the correction", "known_error": "Seven anion vacancies' levels were 0.2 eV from measured ones on average."}, "caution": "Some of these results are doubtful; see the notes after them.", "values": {"host_band_gap_eV": 1.04, "stable_charges": [2, 1, 0], "transition_levels": [{"charges": "+2/+1", "above_valence_band_eV": 0.27, "below_conduction_band_eV": 0.77}, {"charges": "+1/0", "above_valence_band_eV": 0.39, "below_conduction_band_eV": 0.65}]}, "structure": {"cell": {"a": 6.448}, "sites": [["Ir", "4a", 0.0021, 0.0021, 0.0021], ["Sb", "4a", 0.6268, 0.6268, 0.6268], ["Te", "4a", 0.3749, 0.3749, 0.3749]], "relaxed_in": "r²SCAN", "starting_structure": "a calculated one from the Materials Project"}, "ground_state": {"method": "r²SCAN", "program": "our DFT code", "energy_above_hull_meV_per_atom": 0, "magnetic_order": "none"}, "notes_on_the_results": {"notes": ["Charges from +2 to −2 were calculated, in a supercell of 48 atoms whose images lie 11.2 Å apart. There, at one mean-value k-point, away from Γ, VASP relaxed 14 defect structures with PBEsol, and then, with r²SCAN, the best at each charge that the defect held. A relaxation stops, often at its first step in the second functional, once it is predicted to gain under 4 meV more in the first or 8 meV in the second, and that gain is counted. One that runs out of steps may have up to 50 meV left. The size correction (after Kumagai and Oba) uses a static permittivity of 23.", "VASP then ran DD-RSH-CAM on three of the defect's structures and on the perfect cell, with the atoms held. Those are the states that were stable in r²SCAN or might become so, and the hybrid hasn't tested any other charge. The valence-band top is the perfect cell's highest level, moved by r²SCAN's step from its k-point to the true top, and the gap of 1.0 eV is DD-RSH-CAM's by our DFT code. These values leave out spin–orbit coupling, which narrows the ground state's gap by 0.03 eV. DD-RSH-CAM's share of exact exchange falls from 100% at short range to 6% at long range, which is the inverse of the crystal's electronic permittivity, and is half way between at 0.4 Å. Where a band edge is made of d levels whose shell isn't full, DD-RSH-CAM's gap can be far too wide: by 1 to 3 eV in the monoxides from MnO to NiO (Liu et al., 2020, J. Phys.: Condens. Matter 32, 015502). In our tests it is 0.7 eV too wide in TiO₂, whose shell is empty, and in LiCoO₂, whose cobalt has no moment, it is 6.5 eV where HSE06 gives 4.2.", "As the Fermi level rises through the gap, the defect's charge goes from +2 to +1, then 0. (+2/+1) lies 0.27 eV above the valence-band top and 0.77 eV below the conduction-band bottom. (+1/0) lies 0.39 eV above the valence-band top and 0.65 eV below the conduction-band bottom. No negative state was found to be stable in the gap.", "Counting from the valence-band top, the study from r²SCAN's energies, in HSE06's gap of 1.3 eV, has (+2/+1) at 0.44 eV; (+1/0) at 0.55 eV. That puts (+2/+1) 0.83 eV and (+1/0) 0.71 eV below HSE06's conduction-band bottom.", "At a charge of 0, its 3 nearest Ir (at first 2.69 Å away) move about 0.1 Å outwards, and its nearest Sb (at first 2.81 Å away) moves about 0.4 Å inwards. At a charge of +1, with one unpaired electron, its 3 nearest Ir (at first 2.69 Å away) move about 0.1 Å outwards, and its nearest Sb (at first 2.81 Å away) moves about 0.15 Å inwards. At a charge of +2, its 3 nearest Ir (at first 2.69 Å away) move about 0.15 Å outwards, and its nearest Sb (at first 2.81 Å away) moves about 0.1 Å outwards.", "That near the valence-band top, and at so high a charge, (+2/+1) may not lie in the gap at all, given the error of the correction for the cell's size.", "The charge +1 is stable by only 0.06 eV, which is within this method's error, so it may not be stable at all.", "Another form of this crystal is 4 meV per atom lower, so this one may be unstable to a distortion that this supercell can't hold.", "The remaining notes are on the crystal's structure and ground state.", "Without spin–orbit coupling, a narrow gap in r²SCAN of a compound of Sb, Te, Hg or Tl can be too wide as well as too narrow."]}, "run_times": {"this_property": ["Our DFT code, r²SCAN DFPT permittivity and Born charges with their ground state (12 atoms, 5×5×5 k-mesh, further k-points of its own for the field's response): 26 s on 16 vCPUs (AMD EPYC).", "Our DFT code, RPA@r²SCAN dielectric matrix at one q-point with its ground state (12 atoms, 4 k-points, 1,118 empty bands, 150 eV screening cutoff): 27 s on 16 vCPUs (AMD EPYC).", "Our DFT code, DD-RSH-CAM single point (12 atoms, 54 k-points): 61 s on 16 vCPUs (AMD EPYC).", "Our DFT code, DD-RSH-CAM's screened stand-in single point with band energies (12 atoms, 54 k-points, bands at 3 k-points): 1.9 min on 16 vCPUs (AMD EPYC).", "Our DFT code, r²SCAN single point (12 atoms, 32 k-points): 9 s on 4 vCPUs (AMD EPYC).", "Our DFT code, HSE06 single point with band energies (12 atoms, 54 k-points, bands at 3 k-points): 92 s on 16 vCPUs (AMD EPYC).", "Our DFT code, r²SCAN single point with band energies (12 atoms, 5×5×5 k-mesh, bands at 4 k-points): 13 s on 4 vCPUs (AMD EPYC).", "Our DFT code, r²SCAN DFPT Γ-point phonons, permittivity and Born charges with their ground state (12 atoms, 5×5×5 k-mesh, further k-points of its own for the field's response): 53 s on 16 vCPUs (AMD EPYC).", "pydefect, finite-size charge corrections, 17 runs: 2 to 3 s each on 4 vCPUs, summing to 41 s.", "Its runs, timed or not, include those on the perfect crystal, and the semilocal search for the defect's structures."]}}